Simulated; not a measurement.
{"series": "Loss of OMe from Ti(OMe)ₙCp₄₋ₙ as a radical, in the gas", "what_changes": "the number of OMe ligands, n", "about": "These values are gathered from the members' own records, and the series may have further members that aren't given here. A pair of members is compared in the methods that have both. The methods disagree on it if two put it in opposite orders, each by more than any stated margin, and it's otherwise too close to tell if one is within that margin. Signs are counted likewise. A percentage is null where the mean size is within the margin. Agreement between methods doesn't show that they're right.", "quantities": [{"quantity": "the reaction's enthalpy at 298 K, in kJ/mol", "methods_and_checks": ["Single points, in Gaussian bases, on PBE0-D3(BJ) structures, with shared vibrational and spin–orbit terms. CCSD(T) is in a triple-zeta basis, with MP2's correction to quadruple zeta. A member may never have been made. The check that follows covers only the members that are marked as within it. On 30 measured transition metals' bond enthalpies (nearly all to F, Cl or methyl, and none of them to Zr or Hf), ωB97M-V is off by a mean of 18 kJ/mol (4.8%), and passes the marks that were set beforehand."], "members": [{"member": "TiCp2(OMe)2", "note": "ωB97M-V's reaction energy is 42 kJ/mol below CCSD(T)'s 316 (both electronic), so the main value is unsure.", "ωB97M-V": 258.7, "PBE0-D3(BJ)": 257.2, "r²SCAN-D4": 285.5, "ωB97M(2)": 294.6, "CCSD(T)": 300.6}, {"member": "TiCp(OMe)3", "note": "ωB97M-V's reaction energy is 34 kJ/mol below CCSD(T)'s 374 (both electronic), so the main value is unsure.", "ωB97M-V": 325.5, "PBE0-D3(BJ)": 326.1, "r²SCAN-D4": 351.9, "ωB97M(2)": 353.2, "CCSD(T)": 359.8}, {"member": "Ti(OMe)4", "note": "ωB97M-V's reaction energy is 26 kJ/mol below CCSD(T)'s 411 (both electronic), so the main value is unsure.", "ωB97M-V": 370.1, "PBE0-D3(BJ)": 369.9, "r²SCAN-D4": 392.0, "ωB97M(2)": 390.0, "CCSD(T)": 396.4}], "agreement": {"margin": 4.0, "all methods": {"on_each_member's_sign": {"agree": 3, "disagree": 0}, "on_each_pair's_order": {"agree": 3, "disagree": 0}}, "PBE0-D3(BJ) against ωB97M-V": {"on_each_member's_sign": {"agree": 3, "disagree": 0}, "on_each_pair's_order": {"agree": 3, "disagree": 0}, "mean_difference": -0.367, "mean_absolute_difference_as_percent_of_the_mean_size": 0.2, "mean_absolute_difference_in_changes_between_members_as_percent_of_their_mean_size": 1.9}, "r²SCAN-D4 against ωB97M-V": {"on_each_member's_sign": {"agree": 3, "disagree": 0}, "on_each_pair's_order": {"agree": 3, "disagree": 0}, "mean_difference": 25.0, "mean_absolute_difference_as_percent_of_the_mean_size": 7.9, "mean_absolute_difference_in_changes_between_members_as_percent_of_their_mean_size": 4.4}, "ωB97M(2) against ωB97M-V": {"on_each_member's_sign": {"agree": 3, "disagree": 0}, "on_each_pair's_order": {"agree": 3, "disagree": 0}, "mean_difference": 27.8, "mean_absolute_difference_as_percent_of_the_mean_size": 8.7, "mean_absolute_difference_in_changes_between_members_as_percent_of_their_mean_size": 14.4}, "CCSD(T) against ωB97M-V": {"on_each_member's_sign": {"agree": 3, "disagree": 0}, "on_each_pair's_order": {"agree": 3, "disagree": 0}, "mean_difference": 34.2, "mean_absolute_difference_as_percent_of_the_mean_size": 10.7, "mean_absolute_difference_in_changes_between_members_as_percent_of_their_mean_size": 14.0}}}, {"quantity": "the length of the bond that breaks, in Å", "methods_and_checks": ["Relaxed in PBE0-D3(BJ), in the DFT code. On 33 measured gas-phase bond lengths, PBE0-D3(BJ) is off by a mean of 0.009 Å (0.5%), and passes the marks that were set beforehand."], "members": [{"member": "TiCp2(OMe)2", "PBE0-D3(BJ)": 1.861}, {"member": "TiCp(OMe)3", "PBE0-D3(BJ)": 1.812}, {"member": "Ti(OMe)4", "PBE0-D3(BJ)": 1.792}]}]}